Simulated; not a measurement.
{"formula": "K6CoSe4", "space_group": "P6_3mc", "property": "surface energy and band edges", "of": {"face": "(1 1 -2 0)", "termination": "K, with KSe at 0.73 Å beneath it as cut"}, "method": {"name": "r²SCAN+rVV10 on a slab, with HSE06 for the band edges that are marked so", "program": "dft", "known_error": "Magnets with a gap are untested, and on ten faces of other crystals ionisation energies were on average 0.8 eV too low in r²SCAN and 0.4 eV off in HSE06, and up to 1.7 and 1.1 too low."}, "notes": ["The slab was started in the crystal's magnetic order, and no other was tried at the face.", "The moments are sizes, for each element's outermost atoms, however deep those lie. Each is within a sphere whose radius is about 0.4 of its atom's shortest bond, so a change in that bond at the face changes the value by that alone.", "The cut isn't flat, but goes round some atoms.", "The cut breaks 14.6 K–Se (3.22 to 3.73 Å) bonds per nm², for the two new faces together.", "The slab's atoms weren't shaken in DFT, so any distortion that orders the orbitals at the face may have been missed. In our tests with a U on six faces whose ions have a choice of orbitals, shaking lowered two surface energies, by 12 and 23%.", "The slab is bare and stoichiometric. A learned potential (PET-OMat) chose its cut and starting positions, from which r²SCAN+rVV10 relaxed it, with its middle held. A reconstruction may have been missed.", "The remaining notes are on the crystal's structure and ground state.", "Without a U, the gap in r²SCAN+rVV10 of a compound with moments on an open d shell can be several times too narrow.", "r²SCAN+rVV10 can choose the wrong magnetic order, or give one to a crystal that really has none."], "caution": "Some of these results are doubtful; see the notes after them.", "values": {"surface_energy_J_per_m2": 0.38, "ionisation_energy_eV": 2.56, "electron_affinity_eV": 0.94, "ionisation_energy_hse06_eV": 3.29, "electron_affinity_hse06_eV": 0.64, "gap_at_face_eV": 1.62, "tensile_surface_stress_averaged_over_directions_N_per_m": 0.0, "outer_atoms_move_out_from_slab_middle_A": {"K": -0.04}, "moment_within_spheres_of_topmost_atoms_μB": {"Co": 2.44}, "their_moment_within_spheres_in_the_crystal_μB": {"Co": 2.42}}, "structure": {"cell": {"a": 10.106, "c": 7.803}, "sites": [["K", "6c", 0.147, 0.853, 0], ["K", "6c", 0.4736, 0.5264, 0.3174], ["Co", "2b", "1/3", "2/3", 0.7021], ["Se", "2b", "1/3", "2/3", 0.0201], ["Se", "6c", 0.198, 0.802, 0.6028]], "relaxed_in": "r²SCAN+rVV10", "starting_structure": "a calculated one from the Materials Project", "slab": {"atoms": 88, "thickness_A": 20.2, "surface_cell": {"a": 7.8, "b": 17.5, "gamma": 90.0}}}, "ground_state": {"method": "r²SCAN+rVV10", "program": "dft", "energy_above_hull_meV_per_atom": 0, "magnetic_order": "antiferromagnetic"}, "notes_on_the_results": {"notes": ["Those differ slightly, which adds to the error of any difference between the runs, and can by itself fail a check."]}, "run_times": {"this_property": ["The learned potential PET-OMat, first guess at the structure, which DFT may not use (22 atoms): 10 s on 4 vCPUs (Intel Xeon).", "The learned potential PET-OMat, screening and relaxations of candidate slabs, 4 runs: from 86 s (at most 96 atoms, 1 face) to 4.9 min (at most 96 atoms, 11 faces) on 16 vCPUs, summing to 11 min.", "r²SCAN+rVV10 relaxation in a fixed cell, 7 runs (spin-polarised, cell with vacuum): from 90 s (44 atoms, 6 k-points, 5 steps) to 7.2 min (88 atoms, 2 k-points, 7 steps) on 16 vCPUs (AMD EPYC), summing to 26 min.", "r²SCAN+rVV10 relaxation in a fixed cell, 2 runs (spin-polarised, cell with vacuum): 6.8 min (88 atoms, 15 k-points, 4 steps) and 13 min (132 atoms, 6 k-points, 6 steps) on 32 vCPUs (AMD EPYC).", "r²SCAN+rVV10 single point, 18 runs (spin-polarised): from 37 s (44 atoms, 4 k-points, cell with vacuum) to 18 min (132 atoms, 4 k-points, cell with vacuum) on 16 vCPUs (AMD EPYC), summing to 88 min.", "r²SCAN+rVV10 single point, 2 runs (22 atoms, spin-polarised): 38 s (16 k-points) and 72 s (18 k-points) on 4 vCPUs (AMD EPYC).", "r²SCAN+rVV10 single point, 2 runs (spin-polarised, cell with vacuum): 12 min (88 atoms, 28 k-points) and 61 min (132 atoms, 24 k-points) on 32 vCPUs (Intel Xeon).", "r²SCAN+rVV10 single point with band energies, 3 runs (6 k-points, spin-polarised, cell with vacuum): from 4.5 min (66 atoms, bands at 14 k-points) to 29 min (132 atoms, bands at 14 k-points) on 16 vCPUs (AMD EPYC), summing to 45 min.", "r²SCAN+rVV10 single point with band energies (22 atoms, 12 k-points, bands at 1 k-point, spin-polarised): 32 s on 4 vCPUs (AMD EPYC).", "r²SCAN+rVV10 single point with band energies (88 atoms, 28 k-points, bands at 17 k-points, spin-polarised, cell with vacuum): 38 min on 32 vCPUs (Intel Xeon).", "HSE06 single point, 3 runs (spin-polarised): from 63 s (22 atoms, 12 k-points) to 8.7 min (66 atoms, 2 k-points, cell with vacuum) on 16 vCPUs (AMD EPYC), summing to 15 min.", "HSE06 single point, 2 runs (spin-polarised, cell with vacuum): 12 min (88 atoms, 2 k-points) and 32 min (66 atoms, 6 k-points) on 32 vCPUs (Intel Xeon).", "r²SCAN+rVV10 single point, 2 runs (66 atoms, spin-polarised, cell with vacuum): 7.3 min (4 k-points) and 87 min (36 k-points) on 16 vCPUs (AMD EPYC).", "Together these used 167 vCPU-hours.", "These runs were for 5 cuts of its faces together."]}}